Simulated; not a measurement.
{"formula": "Sr4Cu2O7", "space_group": "P2_1/c", "property": "point defect", "of": {"defect": "Cu on Sr's site", "site": ["Sr", "4e", 0.2876, 0.2247, 0.2051]}, "method": {"name": "r²SCAN supercell at one k-point, searched from several starting structures in PBEsol, relaxed in VASP, given its energies by single points in our DFT code, corrected for its size, and set against HSE06's band edges", "program": "VASP 6.6.1 for the supercells' structures, with our DFT code for their energies, our DFT code for the band edges and the permittivity, and pydefect 0.10.1 for the correction", "known_error": "This sort of defect wasn't checked systematically, but donors' levels deeper than 0.1 eV were 0.4 eV from measured ones on average, and anion vacancies' 0.6 eV; formation energies were 0.5 eV off for Schottky and Frenkel pairs, nearly all in halides, and a like calculation of neutral oxygen vacancies was 0.8 eV off. All those tests but the oxygen vacancies' had VASP's energies for the supercells, and not our DFT code's. The cells weren't relaxed again in our DFT code, which would usually change the energies only slightly."}, "notes": ["Where Cu has a partly filled d or f shell, its levels are less sure, since r²SCAN misplaces such a shell.", "Each charge's spin was chosen at a k-point that splits degenerate levels, and in PBEsol unless another came close there, so a higher one may be the true one. Only the nearest neighbours are listed, so longer bonds may be left out.", "The remaining notes are on the crystal's structure and ground state.", "In our tests on oxides and fluorides of Cu or Ag that is beyond divalent, the gap in r²SCAN was typically 45 to 65% narrower than HSE06's, which may itself be too wide."], "caution": "Some of these results are doubtful; see the notes after them.", "values": {"host_band_gap_eV": 2.17, "stable_charges": null, "transition_levels": [{"charges": "+1/0", "above_valence_band_eV": null, "below_conduction_band_eV": null}], "formation_energy_with_fermi_level_at_valence_band_top_eV": {"+1": null, "0": 1.83}, "formation_energy_with_fermi_level_in_mid_gap_eV": 1.83, "growth_for_these_energies": {"chemical_potentials_from_elements_at_0_K_eV": {"Cu": -0.94, "Sr": -5.33}, "in_equilibrium_with": ["solid SrCu₂O₄ (structure by analogy)", "solid Sr₂CuO₃ from the Materials Project"]}, "opposite_growth": {"chemical_potentials_from_elements_at_0_K_eV": {"Cu": -1.24, "Sr": -5.19}, "in_equilibrium_with": ["solid Sr₂CuO₃ from the Materials Project", "solid SrO from the Materials Project"], "adds_to_formation_energy_eV": 0.45}, "unpaired_electrons": {"+1": 0, "0": 1}}, "structure": {"cell": {"a": 6.711, "b": 5.449, "c": 10.74, "beta": 113.7}, "sites": [["Sr", "4e", 0.2876, 0.2247, 0.2051], ["Sr", "4e", 0.2876, 0.7339, 0.4397], ["Cu", "4e", 0.0006, 0.2437, 0.3831], ["O", "2a", 0, 0, 0], ["O", "4e", 0.0007, 0.5066, 0.7749], ["O", "4e", 0.3081, 0.7277, 0.1892], ["O", "4e", 0.3092, 0.2361, 0.4646]], "relaxed_in": "r²SCAN", "starting_structure": "a calculated one from the Materials Project"}, "ground_state": {"method": "r²SCAN", "program": "our DFT code", "energy_above_hull_meV_per_atom": 0, "magnetic_order": "none"}, "notes_on_the_results": {"notes": ["Charges from +3 to −1 were calculated, in a supercell of 104 atoms whose images lie 10.9 Å apart. There, at one mean-value k-point, away from Γ, VASP relaxed 20 defect structures with PBEsol, and then, with r²SCAN, the best at each charge that the defect held. A relaxation stops, often at its first step in the second functional, once it is predicted to gain under 4 meV more in the first or 8 meV in the second, and that gain is counted. One that runs out of steps may have up to 50 meV left. The size correction (after Kumagai and Oba) uses a static permittivity of 11.6 to 16.5 by axis. Of two sites it is on the one that is lowest at a charge of +1, by 0.40 eV in PBEsol. Its other charges were started only there, and on another site its levels may differ.", "Aligned by the mean electrostatic potential, HSE06's valence-band top lies 0.77 eV below r²SCAN's, and its conduction-band bottom 0.35 eV above r²SCAN's, whose gap is 1.05 eV with the supercell's settings. Unless it is said below, a deep level stays put while those edges move, so its depth changes by that edge's shift.", "The formation energies and levels are from single points in our DFT code with r²SCAN, at the same k-point, on the structures that VASP relaxed: the perfect cell's and the defect's at charges of +3, +2, +1, 0 and −1. The elements' energies are our DFT code's too, as the chemical potentials are. The structures, the spins, the orbitals that decide which states count and the relaxation that follows a capture are VASP's. So are r²SCAN's own gap and band edges above.", "At a charge of +1, it has 4 O at 1.89 to 1.93 Å, where Sr had 8 O at 2.48 to 2.75 Å (of which 4 O are now 3.17 to 3.64 Å away), and lies 1.0 Å off the site. At a charge of 0, with one unpaired electron and 53% of the atoms' spin on one Cu, it has 4 O at 1.98 to 2.04 Å, where Sr had 8 O at 2.48 to 2.75 Å (of which 4 O are now 3.11 to 3.60 Å away), and lies 1.0 Å off the site.", "By these energies the crystal can't form from O₂ at 1000 K and 1 bar (−1.10 eV for O), so the growth that needs the least of that gas is taken, whether or not it is the best.", "The following capture's numbers are only for information, and aren't settled, since the energy of one of its two charges isn't. At a charge of +1 the defect can capture an electron from the conduction-band bottom, which frees 1.21 eV. The atoms then move, by 1.7 amu^½ Å in mass-weighted distance, and give 0.47 eV to phonons, so the emission peaks at 0.74 eV. Of that relaxation, 0.13 eV is the correction for the cell's size, mostly for the ions' polarisation beyond it. The motion and its forces are only those within the cell. By the forces that set off that motion, the phonons' mean energy is 50 meV, and so the Huang–Rhys factor is 9.4. That makes the band 0.36 eV wide at half its height in the cold, and 0.42 eV at 300 K. The two states' parabolas cross 0.29 eV up, which is the classical barrier to capture without light. Any error in HSE06's gap passes into these energies. Stiff modes rule the phonons' mean energy, so the Huang–Rhys factor is a lower bound. This isn't the light of a transition within Cu's own d or f shells, which wasn't calculated. In our tests in GaN, this method's emission peaks were 0.15 to 0.9 eV too low.", "This method gives each carrier all of its band edge's move from r²SCAN to HSE06, or none of it, though a carrier may really take a part. Carriers that several atoms near the defect share are given none, which may leave the calculated state too low at a charge of +3 and +1. Carriers in a wide orbital are given all of it, which raises the calculated state by 1.5 eV at a charge of +3 and 1.5 eV at +2, and may be too much. So the energy at a charge of +3, +2 or +1 turns on that, and isn't settled. That leaves the list of stable charges and the level (+1/0) unsettled.", "These further numbers aren't settled. A state at a charge of −1 isn't counted, since a carrier is too loosely held for this method to be trusted on its energy. If it is counted, then by r²SCAN's own states, at +3, +2, +1, 0 and −1, (0/−1) lies 0.07 eV below the conduction-band bottom. A carrier in a wide orbital is counted from its band edge there, and moves with it from r²SCAN to HSE06. The energy of so spread an electron depends on the cell. At its one k-point, the perfect crystal's lowest empty level lies 0.02 eV above the conduction-band bottom.", "These numbers aren't settled, and are only for information. The charges that came out stable are +1 and 0. With the Fermi level at the valence-band top, the formation energy came out at 2.24 eV at a charge of +3, 2.78 eV at +2 and 0.86 eV at +1. Counted from the valence-band top, the runs put the level (+1/0) at 0.97 eV."]}, "run_times": {"this_property": ["Our DFT code, r²SCAN single point (26 atoms, 36 k-points): 17 s on 4 vCPUs (AMD EPYC).", "Our DFT code, HSE06 single point with band energies (26 atoms, 50 k-points, bands at 5 k-points): 6.5 min on 16 vCPUs (AMD EPYC).", "Our DFT code, r²SCAN single point with band energies (26 atoms, 64 k-points, bands at 4 k-points): 11 s on 16 vCPUs (Intel Xeon).", "Our DFT code, r²SCAN DFPT Γ-point phonons, permittivity and Born charges with their ground state (26 atoms, 72 k-points, further k-points of its own for the field's response): 2.9 min on 16 vCPUs (AMD EPYC).", "pydefect, finite-size charge corrections, 23 runs: 2 to 9 s each on 4 vCPUs (AMD EPYC), summing to 84 s.", "Our DFT code, r²SCAN single point, 6 runs (104 atoms, 1 k-point): from 60 s (charged cell) to 4.5 min (spin-polarised, charged cell) on 4 vCPUs (Intel Xeon), summing to 18 min.", "Its runs, timed or not, include those on the perfect crystal, and any on an element, but not those behind its hull of competing phases."]}}